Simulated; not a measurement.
{"material": "amorphous Si₇₆Al₂₄ oxide", "family": "silicate glasses and oxynitrides", "design": {"base": "Si", "second": "Al", "second_percent": 24, "third": null, "third_percent": 0, "fourth": null, "fourth_percent": 0, "nitrogen": 0}, "nominal_atomic_percent": {"Al": 8.33, "O": 65.28, "Si": 26.39}, "method": "The learned potential PET-MAD-S 1.6 cooled 6 melts of about 98 atoms (starting temperature 4000 to 4500 K) at 89 to 99 K/ps, with its pressure corrected to DFT's, to 45% of their starting temperature, and then to 300 K in a few ps. r²SCAN+rVV10 then relaxed each glass's atoms and volume at 0 K. Springs kept the hot anions from pairing. So fast a quench leaves more disorder than a real glass has, and the composition may really crystallise or unmix. VASP then calculated the cells in r²SCAN+rVV10 at one k-point, without spin. A learned potential proposes how the ions follow a strain or a field, and directions in which it slides are pinned. That can leave one cell's modulus a fifth too high. The moduli are Voigt's averages, an upper bound. Neighbours are counted within 1.32 times the cation's usual distance to its three nearest anions, and their means are over the cations. The mean bond length averages each kind of bond's median. The formation energy is from the elements' crystals and molecules, with no correction. The electrons' responses are plain r²SCAN's. The spectrum is of independent electrons on a finer mesh, with the empty bands raised by HSE06's shift. Tauc's line is fitted where α is 30,000 to 200,000 per cm, and no gap is given where it ends well below the cells' lowest transitions. The index is at 633 nm, from ε∞ in a finite field, with that spectrum's dispersion.", "check_against_measurements": {"summary": "Against measurements on dense films and bulk glasses of oxides and oxynitrides, this method's mean error, and its root-mean-square error in a change, were: density 1% low and 5% (45 cases); Young's modulus 18% low and 21% (29 cases); index 1% high and 3% (34 cases); dielectric constant κ 3% low and 37% (76 cases); Tauc gap 13% low and 23% (31 cases, and 1 with no value). Over amorphous materials of all sorts, they were 1% high and 2% for 50 bond lengths, and 1% high and 13% for 53 coordination numbers. No formation energy or thermal conductivity was compared.", "properties": {"density": {"bar": "met", "least_change_taken_as_resolved": "12%"}, "Young's modulus": {"bar": "missed, with an error in a change of 21% (23% among films), against a bar of 11% and 64% for predicting no change", "least_change_taken_as_resolved": "26%"}, "refractive index": {"bar": "missed, with an error in a change of 4.1% among films, against a bar of 3.5% and 19% for predicting no change", "least_change_taken_as_resolved": "7%"}, "dielectric constant κ": {"bar": "missed, with an error in a change of 37% (45% among films), against a bar of 15% and 90% for predicting no change", "least_change_taken_as_resolved": "57%"}, "Tauc gap": {"bar": "missed, with an error in a change of 23%, against a bar of 9% and 39% for predicting no change", "least_change_taken_as_resolved": "26%"}, "mean bond length": {"bar": "missed, with an error in a change of 2.7% among films, against a bar of 2% and 22% for predicting no change", "least_change_taken_as_resolved": "4%"}, "mean coordination number": {"bar": "missed, with an error in a change of 13% (15% among films), against a bar of 10% and 69% for predicting no change", "least_change_taken_as_resolved": "17%"}}}, "density_g_per_cm3": {"mean": 2.289, "standard_error": 0.045, "cells": 6}, "youngs_modulus_gpa": {"mean": 69.729, "standard_error": 2.043, "cells": 6}, "refractive_index": {"mean": 1.479, "standard_error": 0.009, "cells": 4}, "static_dielectric_constant": {"mean": 4.269, "standard_error": 0.07, "cells": 4}, "tauc_gap_ev": {"mean": 6.704, "standard_error": 0.126, "cells": 4}, "mean_coordination": {"mean": 3.995, "standard_error": 0.009, "cells": 6}, "mean_bond_length_angstrom": {"mean": 1.645, "standard_error": 0.002, "cells": 6}, "formation_energy_ev_per_atom": {"mean": -2.977, "standard_error": 0.006, "cells": 6}, "neighbours": {"Al": {"O": {"number": 3.958, "median_distance_angstrom": 1.734}}, "O": {"Al": {"number": 0.495, "median_distance_angstrom": 1.734}, "Si": {"number": 1.628, "median_distance_angstrom": 1.619}}, "Si": {"O": {"number": 4.006, "median_distance_angstrom": 1.619}}}, "spectrum": {"note": "Near and below the gap it includes the defect states that so fast a quench leaves.", "photon_energy_ev": [5.7, 6.2, 6.7, 7.2, 7.7, 8.2, 8.7, 9.2, 9.7], "epsilon_2": [0.0, 0.002, 0.016, 0.043, 0.119, 0.252, 0.382, 0.556, 0.734]}, "notes_on_the_results": {"remarks": ["HSE06's highest filled and lowest empty levels at Γ, which may be a defect's, lie 6.22, 5.60, 6.01, 6.17 eV apart in the cells. It puts the six levels on each side of the gap 1.14 eV further apart, on average, than r²SCAN does.", "Tauc's line is fitted to the cells' mean r²SCAN spectrum of independent electrons, raised by that much, where α is 30,000 to 200,000 cm⁻¹. α first reaches 10,000 cm⁻¹ at 7.25 eV and 100,000 cm⁻¹ at 8.75 eV.", "The cells' own indices are 1.474, 1.463, 1.477, 1.504, and those cells' mean density is 2.257 g/cm³."]}, "run_times": ["melt and quench on the learned potential PET-MAD-S 1.6, 6 runs (98 atoms): 2,923 to 3,448 s each on 4 vCPUs (Intel Xeon).", "r²SCAN+rVV10 relaxation in VASP, 6 runs (98 atoms): 267 to 419 s each on 16 vCPUs (AMD EPYC, Intel Xeon).", "r²SCAN response to a field in VASP, 4 runs (98 atoms): 733 to 1,367 s each on 16 vCPUs (AMD EPYC, Intel Xeon).", "r²SCAN+rVV10 force constants in VASP, 4 runs (98 atoms): 367 to 685 s each on 16 vCPUs (AMD EPYC, Intel Xeon).", "r²SCAN+rVV10 elastic constants in VASP, 6 runs (98 atoms): 720 to 1,055 s each on 16 vCPUs (AMD EPYC, Intel Xeon).", "HSE06 levels in VASP, 4 runs (98 atoms): 103 to 165 s each on 16 vCPUs (AMD EPYC, Intel Xeon).", "r²SCAN optical spectrum in VASP, 4 runs (98 atoms): 388 to 696 s each on 16 vCPUs (AMD EPYC, Intel Xeon).", "r²SCAN response to a field in VASP (again, by damped steps, as the Born charges had missed their sum rule), 3 runs (98 atoms): 892 to 2,773 s each on 16 vCPUs (AMD EPYC, Intel Xeon)."]}